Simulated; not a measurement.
{"material": "amorphous SiO₂/largely crystalline HfO₂ with an oxide layer of Nb", "family": "dipole layers between amorphous silica and largely crystalline hafnia", "design": {"dopant": "Nb", "codopant": null, "share": 50}, "added_cations_1e14_per_cm2": {"Nb": 7.26}, "method": "Learned potentials made this structure. NEP89 quenched the two films, and PET-MAD relaxed them, and then, with every mass set to 25 u, melted the middle of the stack at 5000 K, held it at 3200 K for 4.5 ps, cooled it to 1400 K in 9 ps and then to 100 K, and relaxed it. r²SCAN at 500 eV (PAW, Γ point, dipole correction) then relaxed it for up to 12 steps, towards 0.12 eV/Å. Atoms tagged 0 stayed where the potentials put them, and those tagged 2 moved as one body. The undoped stacks' and crystalline oxides' values were calculated beforehand in the DFT code, with the same PAW files. A threshold shift is the vacuum step of a blank, which is the same stack with a layer of HfO₂, less this stack's.", "check_against_measurements": "This method missed its check: for six elements, differences between mean shifts were 0.32 V off, where 0.25 was allowed and predicting no change gives 0.44. That supports a large change's direction, and not its size. The other quantities are unchecked. No measured shift was compared for Nb.", "limits": "There is no silicon channel, gate metal or fixed charge, and the layer was put at the interface by hand. The potentials have no explicit long-range electrostatics. PET-MAD's energies favour large dipoles more than r²SCAN's do, so it probably exaggerates differences between layers. The slab's free faces can set its gap. The melt's height is fixed by an assumed volume for each oxide, which the added thickness mostly repeats.", "note": "This is one small glass. Its step scatters from glass to glass by 0.6 to 1.2 V, depending on the layer, so only the mean of many is a prediction. A state's shares are as the DFT code divides it among the atoms, and another division would give other shares.", "zero_of_the_shifts": "The blank only adds HfO₂ to HfO₂, which should shift nothing, yet its vacuum step lies 0.26 ± 0.05 V from that of the stack with no layer, for an unknown cause. So the zero of these shifts is unsure by about that much, and those from the blank were mostly more negative than the measured ones. This layer's mean shift is negative from the blank and positive from the stack with no layer, so the calculation doesn't show which way it moves a threshold.", "threshold_shift_of_all_cells_V": {"mean": -0.194, "standard_error": 0.054, "cells": 128, "mean_from_the_stack_with_no_layer": 0.071}, "r2SCAN": {"vacuum_step_hafnia_less_silica_eV": -1.35, "slab_gap_eV": 3.111, "highest_filled_state_shares": {"O": 0.95, "Si": 0.0, "Hf": 0.05, "Nb": 0.0}, "lowest_empty_state_shares": {"O": 0.3, "Si": 0.01, "Hf": 0.03, "Nb": 0.65}, "threshold_shift_V": 0.582, "largest_force_left_eV_per_angstrom": 0.105, "dopants": {"Nb": {"effective_coordination_number": 4.62, "oxygen_bond_angstrom": 1.918, "share_of_its_oxygens_on_Si": 0.24, "share_of_its_oxygens_on_Hf": 0.71}}, "Si_O_Si_bridges": 42, "oxygens_on_one_Si": 12, "O_O_bonds": 0}, "structure_from_the_learned_potentials": {"cell_angstrom": [10.5, 10.5, 30.0], "elements": "O Si Si O O Si Si O O Si O O O O O O Si Si O O O O O Si O O O O O Si O O Si Si Si O O O O O Si O Si O O Si O Si O O O O O O Si Si Si O Si O Si O O O O O Si Si Si O O O O O Hf O O O O O Hf O Hf O Hf O O O O Hf O O O O O Hf O Hf Hf O Hf O O Hf Hf O O O O Hf O O Hf O O Hf Hf O Hf Hf O Hf Hf O O O Hf O O O O Hf O Hf O O Hf Hf O O O O O O O O Nb Nb O O Nb O O O O Nb O O O O O O O Nb O O Nb Nb O O O Nb", "tags": "1000100101101101111100110000111110100111001011001001100111001011001001112222122121212212112222211222212112121122122112121111112121122112221111111111111111111111111111111111", "positions_angstrom": [[0.224, 3.263, 10.373], [0.858, 0.258, 6.629], [0.683, 7.931, 6.281], [0.767, 7.976, 7.911], [7.654, 8.737, 13.278], [5.648, 7.048, 6.536], [1.409, 3.101, 6.694], [2.482, 10.46, 12.556], [6.904, 7.275, 5.483], [2.651, 0.12, 10.928], [6.526, 6.628, 14.392], [8.52, 2.298, 8.157], [3.647, 3.993, 15.034], [4.106, 0.135, 10.254], [2.857, 6.079, 8.001], [1.924, 9.292, 10.264], [9.587, 6.18, 10.295], [4.675, 2.846, 15.583], [4.623, 7.572, 12.631], [1.132, 0.947, 17.745], [10.346, 3.455, 6.436], [1.143, 9.414, 5.747], [8.28, 10.222, 11.302], [5.166, 7.538, 14.176], [4.306, 6.373, 5.88], [8.108, 4.556, 6.935], [7.948, 8.412, 7.568], [8.141, 2.042, 5.683], [5.434, 8.998, 14.842], [7.542, 2.533, 9.481], [8.334, 2.629, 10.905], [3.033, 6.778, 10.624], [3.184, 6.905, 12.226], [8.178, 8.204, 5.947], [5.694, 0.144, 10.403], [1.36, 10.481, 8.152], [1.685, 6.778, 5.753], [2.112, 1.603, 10.571], [6.308, 9.404, 9.552], [9.29, 7.563, 11.083], [8.206, 0.493, 6.237], [6.148, 6.028, 7.684], [7.368, 10.216, 12.628], [6.993, 0.261, 7.332], [9.282, 5.068, 11.438], [9.486, 9.167, 11.112], [1.627, 2.932, 8.281], [8.802, 3.104, 6.76], [9.957, 9.5, 9.613], [5.395, 8.51, 7.265], [6.852, 3.969, 9.186], [5.896, 10.413, 11.988], [2.614, 4.311, 10.098], [9.749, 0.4, 6.751], [2.838, 5.842, 6.407], [1.704, 2.98, 9.866], [3.079, 5.447, 14.601], [3.497, 6.854, 19.036], [6.639, 9.308, 8.0], [1.596, 1.596, 6.061], [9.587, 3.485, 11.458], [2.412, 4.269, 6.121], [2.052, 7.819, 13.0], [6.353, 1.484, 9.775], [9.667, 7.594, 5.758], [8.064, 9.692, 5.242], [2.269, 5.811, 9.548], [0.899, 9.18, 9.002], [7.376, 5.182, 8.252], [8.52, 6.001, 9.084], [7.487, 0.775, 13.825], [0.645, 6.072, 9.751], [4.54, 6.585, 22.946], [4.209, 8.334, 24.757], [3.061, 10.085, 24.331], [7.018, 4.835, 24.711], [8.416, 4.814, 20.814], [9.462, 8.338, 24.754], [7.061, 10.088, 22.752], [0.791, 6.548, 19.222], [0.397, 1.335, 23.225], [1.142, 2.996, 15.867], [5.654, 4.834, 23.233], [6.095, 3.571, 15.899], [3.064, 3.084, 24.329], [1.766, 4.84, 24.707], [5.072, 5.595, 17.21], [7.067, 6.579, 22.75], [2.947, 4.272, 18.004], [7.33, 10.084, 20.724], [4.537, 3.085, 22.938], [4.535, 10.088, 22.947], [9.788, 6.588, 22.942], [1.765, 1.335, 24.697], [9.462, 4.84, 24.758], [2.005, 3.103, 20.689], [8.509, 8.42, 20.727], [8.317, 6.585, 24.334], [5.652, 1.337, 23.236], [9.46, 1.331, 24.753], [8.315, 3.086, 24.34], [3.388, 8.277, 21.04], [1.812, 3.089, 22.745], [4.982, 1.095, 18.857], [7.641, 2.756, 17.23], [7.067, 3.086, 22.753], [3.252, 2.092, 19.462], [9.788, 3.089, 22.949], [0.643, 1.576, 20.996], [10.068, 1.437, 19.231], [9.781, 10.085, 22.936], [7.02, 8.335, 24.703], [9.917, 4.886, 19.376], [1.812, 10.082, 22.744], [1.816, 6.585, 22.745], [7.22, 3.101, 20.591], [7.319, 6.589, 20.659], [4.206, 1.34, 24.757], [6.275, 0.238, 15.31], [3.064, 6.584, 24.332], [5.847, 1.339, 20.908], [10.306, 10.124, 16.592], [4.636, 5.058, 19.153], [5.908, 6.755, 19.292], [0.625, 8.213, 21.018], [8.811, 6.64, 19.157], [0.402, 4.839, 23.23], [1.617, 5.824, 15.215], [1.768, 8.337, 24.702], [0.657, 4.781, 21.062], [8.224, 9.689, 15.905], [8.315, 10.084, 24.333], [7.018, 1.339, 24.712], [2.176, 6.639, 20.666], [5.974, 8.367, 21.171], [4.208, 4.831, 24.752], [0.401, 8.339, 23.226], [5.65, 8.336, 23.233], [5.902, 4.788, 20.984], [3.821, 9.887, 18.77], [3.218, 4.833, 20.659], [6.194, 9.87, 19.152], [8.427, 1.239, 20.552], [0.788, 3.2, 18.98], [1.628, 9.716, 15.446], [6.013, 3.115, 18.888], [10.161, 2.511, 14.753], [8.191, 8.029, 14.971], [9.187, 1.352, 17.243], [3.015, 5.458, 12.966], [6.628, 5.714, 16.34], [8.991, 6.176, 15.251], [10.132, 8.339, 14.8], [4.03, 6.706, 15.007], [10.297, 0.696, 14.73], [4.573, 8.399, 19.644], [10.112, 3.054, 12.938], [7.745, 4.813, 17.466], [6.334, 1.124, 17.139], [9.807, 9.901, 18.843], [3.922, 2.094, 16.904], [10.369, 5.161, 17.316], [7.233, 7.462, 16.641], [1.291, 9.402, 13.665], [8.634, 3.152, 15.443], [10.427, 9.571, 12.351], [10.056, 8.103, 19.476], [2.161, 2.689, 17.497], [10.488, 8.081, 17.32], [8.739, 3.107, 19.032], [4.937, 1.561, 14.662], [0.105, 6.495, 16.156]]}, "structure_after_r2SCAN": {"cell_angstrom": [10.5, 10.5, 30.0], "elements": "O Si Si O O Si Si O O Si O O O O O O Si Si O O O O O Si O O O O O Si O O Si Si Si O O O O O Si O Si O O Si O Si O O O O O O Si Si Si O Si O Si O O O O O Si Si Si O O O O O Hf O O O O O Hf O Hf O Hf O O O O Hf O O O O O Hf O Hf Hf O Hf O O Hf Hf O O O O Hf O O Hf O O Hf Hf O Hf Hf O Hf Hf O O O Hf O O O O Hf O Hf O O Hf Hf O O O O O O O O Nb Nb O O Nb O O O O Nb O O O O O O O Nb O O Nb Nb O O O Nb", "tags": "1000100101101101111100110000111110100111001011001001100111001011001001112222122121212212112222211222212112121122122112121111112121122112221111111111111111111111111111111111", "positions_angstrom": [[0.243, 3.175, 10.362], [0.858, 0.258, 6.629], [0.683, 7.931, 6.281], [0.767, 7.976, 7.911], [7.686, 8.6, 13.226], [5.648, 7.048, 6.536], [1.409, 3.101, 6.694], [2.541, 10.374, 12.551], [6.904, 7.275, 5.483], [2.689, 0.075, 10.926], [6.651, 6.382, 14.27], [8.52, 2.298, 8.157], [3.704, 3.689, 14.885], [4.147, 0.072, 10.263], [2.857, 6.079, 8.001], [1.94, 9.271, 10.245], [9.614, 6.125, 10.288], [4.724, 2.558, 15.489], [4.713, 7.364, 12.581], [1.174, 0.759, 17.635], [10.346, 3.455, 6.436], [1.143, 9.414, 5.747], [8.348, 10.191, 11.328], [5.27, 7.268, 14.107], [4.306, 6.373, 5.88], [8.108, 4.556, 6.935], [7.948, 8.412, 7.568], [8.141, 2.042, 5.683], [5.497, 8.696, 14.841], [7.54, 2.531, 9.482], [8.334, 2.617, 10.9], [3.068, 6.724, 10.591], [3.243, 6.761, 12.188], [8.178, 8.204, 5.947], [5.731, 0.112, 10.418], [1.36, 10.481, 8.152], [1.685, 6.778, 5.753], [2.179, 1.575, 10.583], [6.355, 9.383, 9.559], [9.301, 7.509, 11.054], [8.206, 0.493, 6.237], [6.148, 6.028, 7.684], [7.418, 10.105, 12.628], [6.993, 0.261, 7.332], [9.352, 5.016, 11.449], [9.52, 9.106, 11.107], [1.627, 2.932, 8.281], [8.802, 3.104, 6.76], [9.963, 9.486, 9.614], [5.395, 8.51, 7.265], [6.852, 3.969, 9.186], [5.953, 10.342, 11.993], [2.63, 4.271, 10.091], [9.749, 0.4, 6.751], [2.838, 5.842, 6.407], [1.733, 2.935, 9.863], [3.168, 5.171, 14.495], [3.512, 6.626, 18.933], [6.639, 9.308, 8.0], [1.596, 1.596, 6.061], [9.615, 3.424, 11.448], [2.412, 4.269, 6.121], [2.145, 7.687, 12.977], [6.363, 1.465, 9.79], [9.667, 7.594, 5.758], [8.064, 9.692, 5.242], [2.283, 5.769, 9.533], [0.899, 9.18, 9.002], [7.376, 5.182, 8.252], [8.538, 5.96, 9.086], [7.551, 0.61, 13.869], [0.663, 6.024, 9.733], [4.53, 6.362, 22.84], [4.2, 8.111, 24.651], [3.052, 9.862, 24.225], [7.009, 4.612, 24.604], [8.415, 4.595, 20.691], [9.454, 8.115, 24.648], [7.052, 9.865, 22.645], [0.814, 6.323, 19.104], [0.388, 1.112, 23.118], [1.172, 2.812, 15.763], [5.645, 4.611, 23.126], [6.138, 3.301, 15.802], [3.055, 2.862, 24.222], [1.757, 4.617, 24.601], [5.162, 5.333, 17.127], [7.058, 6.356, 22.643], [2.99, 4.073, 17.881], [7.308, 9.862, 20.622], [4.528, 2.862, 22.832], [4.526, 9.865, 22.84], [9.779, 6.366, 22.835], [1.756, 1.112, 24.591], [9.453, 4.617, 24.651], [2.015, 2.897, 20.594], [8.504, 8.219, 20.582], [8.308, 6.362, 24.228], [5.643, 1.114, 23.129], [9.451, 1.108, 24.646], [8.306, 2.863, 24.233], [3.379, 8.056, 20.943], [1.802, 2.866, 22.638], [4.98, 0.878, 18.766], [7.687, 2.502, 17.155], [7.058, 2.863, 22.646], [3.285, 1.901, 19.389], [9.778, 2.866, 22.842], [0.651, 1.361, 20.889], [10.11, 1.21, 19.137], [9.772, 9.862, 22.83], [7.012, 8.112, 24.596], [9.929, 4.667, 19.254], [1.802, 9.859, 22.638], [1.807, 6.362, 22.638], [7.248, 2.874, 20.49], [7.332, 6.381, 20.546], [4.197, 1.117, 24.65], [6.343, -0.063, 15.302], [3.055, 6.361, 24.226], [5.852, 1.114, 20.811], [10.373, 9.88, 16.518], [4.66, 4.845, 19.065], [5.923, 6.544, 19.187], [0.614, 7.974, 20.915], [8.824, 6.413, 19.051], [0.393, 4.616, 23.124], [1.73, 5.565, 15.134], [1.759, 8.114, 24.595], [0.65, 4.563, 20.954], [8.29, 9.425, 15.833], [8.306, 9.862, 24.227], [7.009, 1.116, 24.606], [2.181, 6.413, 20.562], [5.964, 8.146, 21.062], [4.199, 4.608, 24.645], [0.392, 8.116, 23.12], [5.641, 8.113, 23.126], [5.905, 4.561, 20.87], [3.799, 9.681, 18.686], [3.218, 4.614, 20.554], [6.177, 9.637, 19.044], [8.431, 0.99, 20.41], [0.832, 2.991, 18.868], [1.708, 9.454, 15.434], [6.069, 2.872, 18.786], [10.188, 2.291, 14.69], [8.274, 7.779, 14.871], [9.21, 1.11, 17.141], [3.071, 5.281, 12.866], [6.693, 5.428, 16.218], [9.112, 5.931, 15.084], [10.203, 8.111, 14.707], [4.187, 6.366, 14.931], [10.399, 0.466, 14.655], [4.562, 8.187, 19.544], [10.133, 2.922, 12.908], [7.818, 4.562, 17.358], [6.379, 0.869, 17.076], [9.891, 9.675, 18.718], [3.965, 1.867, 16.836], [10.424, 4.947, 17.202], [7.366, 7.16, 16.53], [1.372, 9.273, 13.636], [8.675, 2.948, 15.379], [10.497, 9.424, 12.334], [10.074, 7.872, 19.357], [2.191, 2.5, 17.389], [10.532, 7.825, 17.221], [8.789, 2.872, 18.946], [4.985, 1.234, 14.629], [0.197, 6.26, 16.028]]}, "run_times": ["melt and quench of 2 cells with the learned potential PET-MAD, 64 runs (172 atoms): 2,460 to 5,323 s each on 4 vCPUs (AMD EPYC, Intel Xeon).", "r²SCAN relaxation, 128 runs (172 atoms): 103 to 619 s each on 16 vCPUs (AMD EPYC, Intel Xeon).", "HSE06 single point, 4 runs (172 atoms): 422 to 573 s each on 16 vCPUs (AMD EPYC)."]}